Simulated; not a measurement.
{"formula": "Mn3RhS6", "space_group": "R-3", "property": "phonon spectrum", "method": {"name": "harmonic phonons by finite displacements in r²SCAN", "program": "The DFT code for the forces and phonopy 4.13 for the interpolation, with our own scripts for the force constants and sums", "known_error": "In our tests on crystals that r²SCAN makes magnetic metals, the highest optical frequency at Γ, without any longitudinal shift, was typically 4% from the measured one and at worst 19% (12 crystals), but it gave a stable ferromagnet (hcp Co) a large imaginary mode in two programs."}, "notes": ["The force constants are from frozen waves at 8 distinct wavevectors, on a superlattice that is at least 11 Å across.", "Its magnetic state has less symmetry than its space group, as has any distortion that comes with it, which can split modes, and where it makes two kinds of one named point, the softer is listed.", "The electrons are smeared by 0.15 eV, which weakens any anomaly that comes from the Fermi surface.", "The sums over the modes are given whether or not the crystal survives to each temperature, and leave out anharmonicity, thermal expansion, the electrons' part and the spins' part.", "The k-points can move a metal's low modes far: in our tests a denser mesh raised one by half in one metal, and made a large imaginary one real in another.", "An instability that the Fermi surface causes between the calculated wavevectors could be missed, as could a weak one to a uniform strain.", "The Debye temperature is that of a Debye spectrum with the same mean frequency, and can lie far from the usual one, which rests on the sound waves.", "The dispersion's lines are in the reciprocal axes of the conventional cell, and run from Γ up to the wave that doubles the primitive cell. A point with * is interpolated, which is least sure for the lowest branches, and can make a real mode imaginary. The moments make some equivalent directions unlike. Each line is only one of those, and its indices don't say which.", "Wavevectors q are in the reciprocal axes of the conventional cell.", "The remaining notes are on the crystal's structure and ground state.", "Without a U, r²SCAN can turn an insulating sulfide or selenide with moments into a metal, as r²SCAN did GaV₄S₈ in our tests, though most such metals had no gap in HSE06 either.", "r²SCAN can give a metal moments that are too large, or that the real one lacks, and can choose the wrong order."], "caution": "The crystal's structure or ground state is in some doubt; see the notes after the results.", "values": {"has_imaginary_modes": false, "highest_frequency_cm-1": 366, "optical_frequencies_at_gamma_cm-1": [92, 102, 129, 142, 145, 154, 156, 161, 174, 189, 204, 206, 229, 229, 253, 254, 257, 276, 277, 282, 285, 308, 311, 317, 323, 336, 348], "frequencies_at_zone_boundary_cm-1": {"q = (0, 0, 3/2)": [60, 68, 70, 92, 108, 124, 130, 134, 141, 153, 153, 158, 208, 210, 212, 224, 246, 249, 257, 265, 270, 272, 281, 289, 297, 308, 313, 325, 333, 344], "q = (0, 1/2, 1)": [66, 80, 97, 100, 104, 118, 120, 129, 135, 142, 159, 177, 185, 198, 218, 231, 245, 250, 253, 261, 270, 281, 289, 296, 298, 308, 317, 322, 327, 346], "q = (1/2, 0, 1/2)": [69, 86, 94, 97, 104, 116, 119, 126, 137, 145, 156, 166, 186, 197, 215, 216, 250, 254, 261, 267, 270, 282, 282, 293, 297, 298, 312, 323, 333, 356]}, "dispersion_cm-1": {"(ζ, 0, 0)": {"ζ = 0": [0, 0, 0, 92, 102, 129, 142, 145, 154, 156, 161, 174, 189, 204, 206, 229, 229, 253, 254, 257, 276, 277, 282, 285, 308, 311, 317, 323, 336, 348], "ζ = 3/4*": [56, 75, 90, 98, 109, 115, 122, 141, 145, 150, 157, 164, 189, 205, 218, 224, 235, 258, 259, 260, 268, 279, 283, 293, 298, 302, 317, 322, 328, 353], "ζ = 3/2": [70, 89, 92, 95, 116, 121, 121, 126, 140, 150, 165, 169, 186, 198, 212, 227, 233, 253, 261, 269, 272, 281, 290, 296, 296, 311, 316, 316, 332, 344]}, "(ζ, ζ, 0)": {"ζ = 0": [0, 0, 0, 92, 102, 129, 142, 145, 154, 156, 161, 174, 189, 204, 206, 229, 229, 253, 254, 257, 276, 277, 282, 285, 308, 311, 317, 323, 336, 348], "ζ = 1/3*": [74, 84, 85, 99, 108, 115, 123, 129, 138, 145, 158, 167, 200, 208, 214, 219, 241, 249, 257, 267, 275, 280, 287, 291, 295, 300, 316, 318, 329, 358], "ζ = 1/2": [66, 80, 97, 100, 104, 118, 120, 129, 135, 142, 159, 177, 185, 198, 218, 231, 245, 250, 253, 261, 270, 281, 289, 296, 298, 308, 317, 322, 327, 346]}, "(0, 0, ζ)": {"ζ = 0": [0, 0, 0, 92, 102, 129, 142, 145, 154, 156, 161, 174, 189, 204, 206, 229, 229, 253, 254, 257, 276, 277, 282, 285, 308, 311, 317, 323, 336, 348], "ζ = 3/4*": [33, 40, 68, 97, 106, 122, 129, 134, 147, 156, 159, 166, 204, 206, 213, 226, 240, 246, 254, 262, 273, 278, 283, 286, 301, 308, 315, 324, 335, 346], "ζ = 3/2": [60, 68, 70, 92, 108, 124, 130, 134, 141, 153, 153, 158, 208, 210, 212, 224, 246, 249, 257, 265, 270, 272, 281, 289, 297, 308, 313, 325, 333, 344]}}, "density_of_states": {"bin_width_cm-1": 20, "percent_of_modes": [0, 0, 1, 4, 6, 8, 8, 8, 4, 4, 7, 5, 8, 9, 11, 8, 6, 3, 0]}, "mean_frequency_cm-1": 210, "mean_frequency_by_element_cm-1": {"Mn": 180, "Rh": 150, "S": 236}, "debye_temperature_of_the_mean_frequency_K": 404, "widest_gap_cm-1": 6, "branch_groups": [{"branches": 29, "range_cm-1": [0, 336], "kinetic_energy_percent": {"S": 59, "Mn": 31, "Rh": 10}}, {"branches": 1, "range_cm-1": [342, 366], "kinetic_energy_percent": {"S": 90, "Mn": 10}}], "zero_point_energy_meV_per_atom": 39.1, "vibrational_free_energy_meV_per_atom": {"50 K": 39, "100 K": 36, "200 K": 22, "298 K": -3, "600 K": -121, "1000 K": -335}, "vibrational_entropy_J_per_K_mol_atoms": {"50 K": 2.2, "100 K": 8.1, "200 K": 19.8, "298 K": 28.4, "600 K": 44.9, "1000 K": 57.5}, "isochoric_heat_capacity_J_per_K_mol_atoms": {"50 K": 4.9, "100 K": 12.8, "200 K": 20.3, "298 K": 22.7, "600 K": 24.3, "1000 K": 24.7}, "isochoric_specific_heat_at_298_K_J_per_g_K": 0.492, "mean_on_site_force_constant_N_per_m": {"Mn": 125, "Rh": 169, "S": 117}, "rms_displacement_along_one_axis_at_298_K_Å": {"Mn": 0.094, "Rh": 0.084, "S": 0.097}, "rms_displacement_along_one_axis_at_0_K_Å": {"Mn": 0.046, "Rh": 0.037, "S": 0.053}, "rms_displacement_by_axis_at_298_K_Å": {"Mn": {"c": 0.096, "perpendicular to c": 0.093}, "Rh": {"c": 0.079, "perpendicular to c": 0.087}, "S": {"c": 0.101, "perpendicular to c": 0.095}}}, "structure": {"cell": {"a": 6.02, "c": 16.695}, "sites": [["Mn", "3a", 0, 0, 0], ["Mn", "6c", 0, 0, 0.3256], ["Rh", "3b", 0, 0, 0.5], ["S", "18f", -0.0129, 0.3363, 0.7473]], "relaxed_in": "r²SCAN", "starting_structure": "a calculated one from the Alexandria database"}, "ground_state": {"method": "r²SCAN", "program": "dft", "energy_above_hull_meV_per_atom": 85, "magnetic_order": "antiferromagnetic", "kind_of_order_is_decided_in_this_method": false}, "notes_on_the_results": {"notes": ["The zone's boundary is listed only where a wave doubles the cell. The softest mode there has 51% of its kinetic energy on Mn and 49% on S, and moves the atoms mostly perpendicular to c.", "The forces are those of its calculated antiferromagnetic order at 0 K.", "The remaining notes are on the crystal's structure and ground state.", "The magnetic order is undecided, since the lowest states are too close to rank with confidence.", "In its magnetic order, a distortion strains the crystal by up to 1.5%, which is averaged out in the structure that is given."]}, "run_times": {"this_property": ["r²SCAN single point, 151 runs (spin-polarised): from 45 s (20 atoms, 192 k-points) to 4.2 min (40 atoms, 96 k-points) on 16 vCPUs, summing to 5.6 h.", "phonopy, phonon spectrum and thermal properties from given force constants (10 atoms): 2 s on 4 vCPUs (AMD EPYC).", "phonopy, phonon density of states from given force constants (10 atoms): 2 s on 4 vCPUs (AMD EPYC).", "phonopy, phonon dispersion from given force constants (10 atoms): 1 s on 4 vCPUs (AMD EPYC).", "Together these used 89 vCPU-hours."]}}